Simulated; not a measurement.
{"formula": "PrVO4", "space_group": "I4_1/amd", "property": "relaxed structure and formation energy", "method": {"name": "r²SCAN", "program": "our DFT code", "known_error": "On compounds of trivalent lanthanides with 4f in the core in our tests, it missed measured volumes by 1.5% and five formation enthalpies by 0.1 eV per atom on average. Its competing phases and elements may have used any of our builds. Put on one zero, their energies agreed within 0.13 meV per atom in nine of ten, but about one magnetic run in fifty ended in another state."}, "notes": ["A learned potential took the relaxation's first steps, and DFT finished it. No distortion of lower symmetry was looked for, except any that an order of spins or orbitals brings, so the crystal may be unstable against one.", "The hull is built from a list of measured and predicted phases of these elements, in the same method. Most of those were relaxed by a learned potential and then loosely by DFT, which in a few left the potential's cell as it was.", "The formation energy is relative to double hcp Pr, bcc V and O₂ molecules.", "Pr is calculated as trivalent, with its 4f electrons held in the core, so their moment and levels are left out. Its PAW file is pslibrary's, regenerated with an added f projector that was set by agreement with VASP.", "Holding 4f in the core leaves false steps in formation energy from one lanthanide to the next. In our tests against measurement, and relative to La₂O₃, the sesquioxides in plain r²SCAN are bound too weakly by 0.4 eV for each Pr, 0.25 for Nd and 0.1 for Sm, and too strongly by up to 0.1 for Tb to Er and 0.2 for Tm. Gd's and Lu's, with 4f in the valence, are 0.15 and 0.2 too weak on that scale. The steps are smaller in alloys. The energy above the hull mostly cancels these steps. A frozen 4f shell overstates the lanthanides' contraction. In our r²SCAN tests against measured cells, insulators' volumes were typically 2% too large with Pr or Nd and 1 to 2% too small with Dy to Tm, against 0.5% too large with Y, La or Lu. Pr's filled 4f level can really lie above the anions' bands, and narrow the gap greatly. Pr₂O₃'s measured optical gap is 3.9 eV (quoted by Boust et al., arXiv:2110.00400), while in our test HSE06 gave 5.3 with Pr's 4f shell frozen.", "The gap in r²SCAN is usually too narrow, unless a real 4f level lies inside it."], "caution": "Some of these results are doubtful; see the notes after them.", "structure": {"origin_choice": 2, "cell": {"a": 7.415, "c": 6.479}, "sites": [["Pr", "4a", 0, 0.75, 0.125], ["V", "4b", 0, 0.25, 0.375], ["O", "16h", 0, 0.0717, 0.2075]], "relaxed_in": "r²SCAN", "before_relaxation": {"source": "a calculated one from the Materials Project", "space_group": "I4_1/amd", "origin_choice": 2, "cell": {"a": 7.409, "c": 6.486}, "sites": [["Pr", "4a", 0, 0.75, 0.125], ["V", "4b", 0, 0.25, 0.375], ["O", "16h", 0, 0.071, 0.2064]]}}, "values": {"formation_energy_eV_per_atom": -3.233, "energy_above_hull_meV_per_atom": 0, "band_gap_eV": 3.39, "gap_is_direct": true, "least_direct_gap_eV": 3.39, "density_g_per_cm3": 4.77, "volume_Å3_per_atom": 14.84, "magnetic_order_without_4f_moments": "none", "dimensions_of_bonding": 3, "is_polar": false, "nearest_neighbours_Å": {"V–O": 1.71, "Pr–O": 2.44}, "neighbours": {"Pr": "8 O (4 at 2.44 and 4 at 2.53 Å) [distorted PrO₈ triangular dodecahedron]", "V": "4 O at 1.71 Å [VO₄ tetrahedron, angles 101 to 114°]", "O": "1 V at 1.71 Å and 2 Pr at 2.44 and 2.53 Å"}, "shortest_distances_of_other_pairs_Å": {"Pr–V": 3.24}, "lowest_mixture_of_other_formulas": [{"formula": "Pr3VO7", "space_group": "Cmcm", "share_of_atoms": 0.611, "formation_energy_eV_per_atom": -3.296, "structure_is_by_analogy": true}, {"formula": "V2O5", "space_group": "P4/n", "share_of_atoms": 0.389, "formation_energy_eV_per_atom": -2.478, "structure_is_from": "our own calculations"}], "energy_above_that_mixture_meV_per_atom": -255}, "measured": ["Measured: band gap 3.06 eV (optical absorption).", "Measured: density 4820 kg/m³.", "Measured: density 4.82 g/cm³.", "Measured: density 4820 kg/m³, or 4.82 g/cm³."], "notes_on_the_results": {"notes": ["Through its 8 O, Pr shares edges with 4 Pr and 2 V, and corners with 4 V. Through its 4 O, V shares edges with 2 Pr, and corners with 4 Pr.", "The V₂O₅ in the mixture lies 12 meV per atom below a measured form, which is in space group Pmmn (COD 2020756).", "Learned potentials relaxed some other structures of this formula and put them higher, and DFT didn't calculate them, so one may still be lower. The nearest is in space group P2_1/c, and is estimated to lie about 25 meV per atom higher.", "The relaxed crystal is itself among the listed phases, one from the Materials Project, and the Materials Project or the COD lists a sample in its space group.", "No moments survive from a start with parallel spins.", "The band gap is direct, at Γ."]}, "run_times": {"relaxation_and_ground_state": ["The learned potential PET-OMat, first guess at the structure, which DFT may not use (12 atoms): 9 s on 4 vCPUs (AMD EPYC).", "Our DFT code, r²SCAN single point, 2 runs (12 atoms): 8 s (6×6×6 k-mesh) and 9 s (45 k-points, spin-polarised) on 4 vCPUs (AMD EPYC).", "Our DFT code, r²SCAN relaxation (12 atoms, 45 k-points, 6 steps): 11 s on 4 vCPUs (AMD EPYC).", "Our DFT code, r²SCAN single point with band energies, 3 runs (12 atoms, 45 k-points): from 5 s (bands at 15 k-points) to 10 s (bands at 60 k-points) on 4 vCPUs (AMD EPYC), summing to 21 s.", "Together these used 3.9 vCPU-minutes."]}}